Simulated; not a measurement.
{"formula": "MgCuSi2P4", "space_group": "I-4", "property": "orbital make-up of the electronic states", "method": {"name": "r²SCAN, with Löwdin's projections of the states", "program": "our DFT code", "known_error": "In our tests on 61 crystals, our DFT code and VASP agreed within 0.05 eV on a centre and 1 point on a share nine times in ten, but another choice of orbitals often changes a share by 10 to 60% of itself, and typically moves a centre by 0.1 eV, or by 0.3 for an early metal's d and 0.7 for a metal's p."}, "notes": ["Our DFT code projects the states on free atoms' orbitals, made orthogonal by Löwdin's method, and our own script averages over energy, so counts and shares are approximate.", "A shell's centre is the mean energy of the middle 80% of its filled states, over all its element's atoms, and its marks are the means around their 10% and 90% points. Its count includes its share of the bonds, so a formally empty shell has one too.", "Energies are from the Fermi level, and states are counted down to −12 eV, or −17 for Si 3p and P 3p. A shell may have gaps between its marks, so its centre is a mean and needn't be a level. Weight in a distant band can pull a mark far out, and the centre too.", "Densities of states are of both spins, and are converged to about 5%, except beside narrow peaks and in dips. Those at the Fermi level are averaged over about 0.1 eV, so beside a steep edge they take in its tail.", "The rest of the states lies in shells that aren't named, such as most elements' outer s, or in no orbital, as between the atoms. Most metals' empty p shells aren't projected on, so their neighbours' counts and shares take in part of that weight."], "caution": "The crystal's structure or ground state is in some doubt; see the notes after the results.", "structure": {"cell": {"a": 5.536, "c": 10.073}, "sites": [["Mg", "2a", 0, 0, 0], ["Cu", "2c", 0, 0.5, 0.25], ["Si", "2b", 0, 0, 0.5], ["Si", "2d", 0, 0.5, 0.75], ["P", "8g", 0.2267, 0.2343, 0.634]], "relaxed_in": "r²SCAN", "starting_structure": "a calculated one from the Open Quantum Materials Database"}, "values": {"filled_shells": {"Cu 3d": {"electrons_per_atom": 9.7, "centre_eV": -2.71, "lower_mark_eV": -3.8, "upper_mark_eV": -1.2}, "Si 3p": {"electrons_per_atom": 2.4, "centre_eV": null, "lower_mark_eV": null, "upper_mark_eV": -1.8}, "P 3p": {"electrons_per_atom": 4.0, "centre_eV": -2.94, "lower_mark_eV": -6.2, "upper_mark_eV": -0.5}}, "states_at_the_fermi_level_per_eV_per_atom": 0.6, "mean_states_per_eV_per_atom_in_ranges_from_the_fermi_level": {"−1.5 to 0 eV": 0.53, "−0.3 to 0 eV": 0.52, "0 to 0.3 eV": 0.4, "0 to 1.5 eV": 0.083}, "shares_at_the_fermi_level_percent": {"P 3p": 71, "Cu 3d": 17, "Si 3p": 4, "the rest": 9}, "states_at_the_fermi_level_per_eV_per_atom_of_its_element": {"Cu 3d": 0.8, "Si 3p": 0.091, "P 3p": 0.84}}, "ground_state": {"method": "r²SCAN", "program": "our DFT code", "energy_above_hull_meV_per_atom": 86, "magnetic_order": "ferromagnetic", "kind_of_order_is_decided_in_this_method": false}, "notes_on_the_results": {"notes": ["Part of Si 3p lies far down, among the s bands, which pull its lower mark down to −10.9 eV, and can pull its centre too, which comes out at −5.39 eV, so neither is given as a value.", "Within 1.5 eV of the Fermi level the density of states, per eV and atom and averaged over about 0.1 eV, is highest (0.73) at −0.45 eV. It stays above half of that from −0.68 to +0.18 eV. Unaveraged, it is under 0.002, as in a gap or a very light band, from about +0.53 to +1.58 eV.", "The remaining notes are on the crystal's structure and ground state.", "The magnetic order is undecided, since the lowest states are too close to rank with confidence. DFT often gives a metal weak moments that the real one lacks, so this one's may not be real."]}, "run_times": {"this_property": ["Our DFT code, r²SCAN single point with density of states (8 atoms, 8×8×8 k-mesh, 14×14×14 k-mesh for the density of states, spin-polarised): 2.0 min on 16 vCPUs (Intel Xeon)."]}}